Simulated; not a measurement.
{"formula": "Ta3VO8", "space_group": "Cm", "property": "plasma frequency and Fermi velocity", "method": {"name": "r²SCAN+U (U = 1 eV on V)", "program": "The DFT code and BoltzTraP2 26.3.1", "known_error": "In our tests on 28 metals, its plasma frequencies missed the measured ones by 13% in the median and were mostly too high, most of all in the magnets Fe and FeSn, at 1.7 and 2.6 times the measured."}, "notes": ["BoltzTraP2 interpolated the bands from 2722 irreducible k-points. The sums over the Fermi surface are at 300 K, without spin–orbit coupling, averaged over magnetic domains. The plasma frequency is Drude's, unscreened. All electrons are taken to have one mean free path λ, which isn't calculated. Correlations that make electrons heavier are left out.", "These figures depend on the U, and this method can leave a real Mott insulator metallic.", "These are the figures of the magnetic order that is given, and can change much with that order.", "The remaining notes are on the crystal's structure and ground state.", "r²SCAN+U can choose the wrong magnetic order, or give one to a crystal that really has none."], "caution": "The crystal's structure or ground state is in some doubt; see the notes after the results.", "values": {"plasma_frequency_eV": 1.95, "rms_fermi_velocity_1e5_m_per_s": 5.14, "resistivity_times_mean_free_path_1e-16_ohm_m2": 73.0, "lowest_plasma_frequency_eV": 0.31, "highest_plasma_frequency_eV": 2.97, "resistivity_times_mean_free_path_along_best_axis_1e-16_ohm_m2": 33.1, "resistivity_times_mean_free_path_along_worst_axis_1e-16_ohm_m2": null}, "structure": {"cell": {"a": 12.37, "b": 4.004, "c": 6.695, "beta": 106.72}, "sites": [["Ta", "2a", 0, 0, 0], ["Ta", "2a", 0.1054, 0, 0.5918], ["Ta", "2a", 0.3169, 0, 0.0196], ["V", "2a", 0.4146, 0, 0.6052], ["O", "2a", 0.0642, 0, 0.2916], ["O", "2a", 0.1494, 0, 0.9386], ["O", "2a", 0.2625, 0, 0.673], ["O", "2a", 0.3531, 0, 0.2974], ["O", "2a", 0.4785, 0, 0.9572], ["O", "2a", 0.586, 0, 0.5971], ["O", "2a", 0.8287, 0, 0.9802], ["O", "2a", 0.9556, 0, 0.669]], "relaxed_in": "r²SCAN+U (U = 1 eV on V)", "starting_structure": "a calculated one from the Alexandria database"}, "ground_state": {"method": "r²SCAN+U", "program": "dft", "energy_above_hull_meV_per_atom": 95, "magnetic_order": "antiferromagnetic"}, "notes_on_the_results": {"notes": ["The plasma frequency is 2.97 eV along b, 1.57 along a and 0.31 normal to the ab plane, with a root mean square of 1.95.", "The resistivity times λ is 33.1 × 10⁻¹⁶ Ω m² along b, 100 along a and 1100 normal to the ab plane, with a harmonic mean of 73.0. A product of over 999 isn't given as a value, since it is only rough, and the k-mesh's noise can make it far too low.", "The remaining notes are on the crystal's structure and ground state.", "The crystal comes out as a metal with its U, which suits insulators: a U favours moments, and an order of charges or orbitals that would open a gap can be missed."]}, "run_times": {"this_property": ["r²SCAN+U single point with band energies, 8 runs (24 atoms, 320 k-points, spin-polarised): from 2.6 min (bands at 128 k-points) to 8.2 min (bands at 1,361 k-points) on 16 vCPUs (AMD EPYC), summing to 39 min.", "BoltzTraP2, band interpolation and Boltzmann transport, 4 runs (24 atoms, 6 bands): from 3 s (128 irreducible k-points) to 50 s (2,722 irreducible k-points) on 4 vCPUs (AMD EPYC), summing to 64 s.", "Together these used 10 vCPU-hours."]}}